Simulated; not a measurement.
{"formula": "Sr6Y2Al4O15", "space_group": "C2", "property": "large polarons", "method": {"name": "r²SCAN, by Fröhlich's model and Feynman's solution of it, from the band masses, the Born charges and the vibrations at Γ", "program": "dft", "known_error": "In our tests on six simple semiconductors and halides, the electrons' coupling lay within 20% of the value that follows from measurements in five (listed by Devreese, arXiv:cond-mat/0004497) and was half of it in CuCl (whose measured phonon we took from memory), and holes, edges of d or f bands and compounds of Pb, Bi or Po weren't tested."}, "notes": ["Masses are in electron masses, at the polar phonons' energy from each band edge, and α is the Fröhlich coupling. The model leaves out short-range forces, which can trap a carrier whatever its α.", "Here k is in the reciprocal vectors of the cell that is given.", "The remaining notes are on the crystal's structure and ground state.", "The gap in r²SCAN is typically 20 to 30% too narrow, by our tests."], "values": {"electron_frohlich_coupling": 2.77, "electron_polaron_binding_meV": 148, "electron_polaron_mass_m_e": 0.8, "hole_frohlich_coupling": 7.67, "hole_polaron_binding_meV": null, "hole_polaron_mass_m_e": null, "mean_longitudinal_polar_phonon_meV": 52}, "structure": {"cell": {"a": 17.579, "b": 5.732, "c": 7.698, "beta": 90.75}, "sites": [["Sr", "2a", 0, 0, 0], ["Sr", "2b", 0, 0.9354, 0.5], ["Sr", "4c", 0.1591, 0.5645, 0.9672], ["Sr", "4c", 0.1733, 0.5452, 0.5043], ["Y", "4c", 0.157, 0.0405, 0.2463], ["Al", "4c", 0.013, 0.5006, 0.2267], ["Al", "4c", 0.1907, 0.0522, 0.7561], ["O", "2a", 0, 0.5041, 0], ["O", "4c", 0.0432, 0.216, 0.272], ["O", "4c", 0.0706, 0.6139, 0.6918], ["O", "4c", 0.0883, 0.7041, 0.2589], ["O", "4c", 0.1371, 0.0327, 0.9482], ["O", "4c", 0.1591, 0.0401, 0.5372], ["O", "4c", 0.2399, 0.3199, 0.7668], ["O", "4c", 0.2394, 0.3292, 0.227]], "relaxed_in": "r²SCAN", "starting_structure": "a calculated one from the Materials Project"}, "ground_state": {"method": "r²SCAN", "program": "dft", "energy_above_hull_meV_per_atom": 0, "magnetic_order": "none"}, "notes_on_the_results": {"notes": ["ε∞ is 3.27 and ε₀ is 16.7, and 1/ε∞ − 1/ε₀, as a mean over directions, is 0.245. The longitudinal polar modes that screen most lie between 23 and 105 meV. One mean stands for them only roughly.", "Electrons, at Γ: the conductivity mass is 0.45, and α uses ⟨√m⟩² = 0.44. Summed over the polar modes, α is 2.77, and with a mean phonon of 52 meV the length √(ħ/2mω) is 12.9 Å. The polaron is bound by 148 meV, and its mass is 0.80.", "Holes, at the zone-boundary point k = (0, 0, 0.5): the conductivity mass is 5.0, and α uses ⟨√m⟩² = 3.4. Summed over the polar modes, α is 7.67, and with a mean phonon of 52 meV the length √(ħ/2mω) is 4.6 Å. The polaron is bound by 473 meV, and its mass is 160. With the band's anisotropy, the coupling adds to the polaron's mass, to first order, as α = 8.70 would in a round band. By direction and band, the masses run from about 2.0 to 8.5 or more, so one mass stands for them only roughly. The polaron's binding and mass count as no value, since so strongly coupled a carrier may well trap itself and hop, which a large polaron's model doesn't describe. Many carriers would lie further from the edge than the band was followed, so the conductivity mass and the polaron's mass are rough. Another valley at a point near k = (0.97, 0.34, −0.48), 0.06 eV further from the gap, is left out.", "Each band within 0.12 eV of an edge is calculated out to 0.4 Å⁻¹ from it, and interpolated smoothly between the calculated directions. The conductivity mass is from the carriers' mean squared speed in those bands, by Boltzmann's weights. Their kT is set to two fifths of the phonons' energy, so that a parabolic band's current would be carried at that energy.", "For the coupling and the range of masses, a band is taken as a parabola in each direction, which understates α and the polaron's mass where it flattens further out. Where it doesn't reach the phonons' energy, the parabola is fitted where it comes nearest to that, and is rough. In the coupling, a split-off band counts by its Boltzmann factor at 300 K, or is left out if it's over 0.04 eV away and flat in some direction. A polaron's mass is the conductivity mass times the factor that Feynman's whole solution gives for the ellipsoid that best fits its band."]}, "run_times": {"this_property": ["r²SCAN DFPT Γ-point phonons, permittivity and Born charges with their ground state (27 atoms, 24 k-points, further k-points of its own for the field's response): 1.9 min on 16 vCPUs (AMD EPYC).", "r²SCAN single point with band energies, 5 runs (27 atoms, 24 k-points): from 15 s (bands at 27 k-points) to 40 s (bands at 105 k-points) on 16 vCPUs (AMD EPYC), summing to 2.1 min.", "Together these used 65 vCPU-minutes."]}}